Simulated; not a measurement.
{"formula": "CsNaSiH6", "space_group": "P312", "property": "spin–orbit splittings at the band edges", "method": {"name": "r²SCAN with spin–orbit coupling", "program": "dft", "known_error": "In our tests on 11 semiconductors with no atom heavier than tellurium, r²SCAN's split-off energies were typically 5% under the measured ones (in Carrier and Wei, arXiv:cond-mat/0403409), while its gaps are usually too narrow, and its spin splittings have had only one test against measurement (Sakano et al., arXiv:1205.3005)."}, "notes": ["The bands, and so the gap, were made self-consistent with spin–orbit coupling, with no atom moved.", "Coordinates of k are in the reciprocal axes of the conventional cell.", "The remaining notes are on the crystal's structure and ground state.", "The gap in r²SCAN is typically 20 to 30% too narrow, by our tests."], "values": {"r²SCAN_gap_without_the_coupling_eV": 2.37, "r²SCAN_gap_with_the_coupling_eV": 2.37, "valence_top_at": "near k = (0.33, 0.33, 0.12)", "conduction_bottom_at": "Γ", "valence_spin_splitting_meV": 1, "conduction_spin_splitting_meV": 0, "conduction_spin_splitting_coefficient_α_eV_Å": "under 0.05"}, "structure": {"cell": {"a": 5.29, "c": 5.981}, "sites": [["Cs", "1a", 0, 0, 0], ["Na", "1d", "1/3", "2/3", 0.5], ["Si", "1f", "2/3", "1/3", 0.5], ["H", "6l", 0.4241, 0.0836, 0.6564]], "relaxed_in": "r²SCAN", "starting_structure": "a calculated one from the Alexandria database"}, "ground_state": {"method": "r²SCAN", "program": "dft", "energy_above_hull_meV_per_atom": 51, "magnetic_order": "none"}, "notes_on_the_results": {"notes": ["Without the coupling, neither edge is a threefold level that lies clear of the other bands, so no split-off energy is given.", "Spins at the valence edge: the band's two branches lie within 1 meV of each other. The edge is a valley away from the k-points at which time reversal makes them meet, so it has no linear coefficient.", "Spins at the conduction edge: the band's two branches lie within 1 meV of each other. Near Γ they have no splitting that is linear in k, or one with a coefficient under 0.05 eV Å."]}, "run_times": {"this_property": ["r²SCAN+SOC single point with band energies (9 atoms, 81 k-points, with a search for the band edges over many further k-points): 12 s on 16 vCPUs (Intel Xeon)."]}}